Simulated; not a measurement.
{"formula": "Cu2Al6O5(BO3)4", "space_group": "Cm", "property": "band gap and magnetic moments under pressure", "method": {"name": "r²SCAN, from cells of slightly less and more volume with the shape and atoms relaxed, at 0 K", "program": "dft", "known_error": "In our tests of r²SCAN on nine mostly stiff crystals without moments, the gap's dE/d ln V was on average 1.0 eV from the measured one and its dE/dP 7 meV per GPa, though a soft crystal's error per GPa can be many times that, and those tests say nothing of a magnet's slopes."}, "notes": ["The remaining notes are on the crystal's structure and ground state.", "r²SCAN can choose the wrong magnetic order, or give one to a crystal that really has none."], "caution": "The crystal's structure or ground state is in some doubt; see the notes after the results.", "structure": {"cell": {"a": 14.781, "b": 5.673, "c": 10.575, "beta": 134.33}, "sites": [["Cu", "2a", 0, 0, 0], ["Cu", "2a", 0.1571, 0, 0.9463], ["Al", "2a", 0.2129, 0, 0.3724], ["Al", "2a", 0.3706, 0, 0.319], ["Al", "4b", 0.4324, 0.251, 0.154], ["Al", "4b", 0.4403, 0.2484, 0.6641], ["B", "2a", 0.4194, 0, 0.8993], ["B", "2a", 0.6816, 0, 0.891], ["B", "2a", 0.6877, 0, 0.4194], ["B", "2a", 0.945, 0, 0.4176], ["O", "2a", 0.0433, 0, 0.2304], ["O", "2a", 0.2053, 0, 0.1961], ["O", "2a", 0.3346, 0, 0.1083], ["O", "2a", 0.3974, 0, 0.5162], ["O", "2a", 0.4261, 0, 0.775], ["O", "2a", 0.5592, 0, 0.2873], ["O", "2a", 0.8113, 0, 0.0342], ["O", "2a", 0.9412, 0, 0.5422], ["O", "2a", 0.9737, 0, 0.8003], ["O", "4b", 0.1148, 0.2952, 0.819], ["O", "4b", 0.2535, 0.2875, 0.4846], ["O", "4b", 0.417, 0.2046, 0.9647], ["O", "4b", 0.4442, 0.2883, 0.3512]], "relaxed_in": "r²SCAN", "starting_structure": "a calculated one from the Materials Project"}, "values": {"gap_slope_with_pressure_meV_per_GPa": 8.3, "gap_slope_with_log_volume_eV": -1.1, "least_direct_gap_slope_with_log_volume_eV": -1.18, "log_moment_slope_with_log_volume": 0.02, "hydrostatic_bulk_modulus_GPa": 134}, "ground_state": {"method": "r²SCAN", "program": "dft", "energy_above_hull_meV_per_atom": 15, "band_gap_eV": 1.5, "magnetic_order": "antiferromagnetic"}, "notes_on_the_results": {"notes": ["With 2% less and more volume (steps of 0.02 in ln V), and the shape and atoms relaxed, in the same magnetic order, the pressure changes by +2.72 and −2.63 GPa, which is a bulk modulus of 134 GPa. Each 1% of volume changes a by 0.36%, b by 0.31% and c by 0.33%, and the angles too.", "The r²SCAN gap changes by +23 meV when squeezed and by −21 meV when stretched, so dE/d ln V is −1.10 eV and dE/dP is 8.3 meV per GPa.", "The least direct gap changes by +25 meV when squeezed and by −22 meV when stretched, so its dE/d ln V is −1.18 eV and its dE/dP is 8.8 meV per GPa.", "The integral of the spin density's size, which is 0.07 μB per atom, changes by −0.04% when squeezed and by +0.05% when stretched, so d ln m/d ln V is 0.02.", "The remaining notes are on the crystal's structure and ground state.", "Without a U, the gap in r²SCAN of a compound with moments on an open d shell can be several times too narrow."]}, "run_times": {"this_property": ["r²SCAN relaxation in a fixed cell, 9 runs (58 atoms, 72 k-points, spin-polarised): from 3.0 min (3 steps) to 5.4 min (5 steps) on 16 vCPUs (AMD EPYC), summing to 39 min.", "r²SCAN single point with band energies, 3 runs (58 atoms, 72 k-points, spin-polarised): from 1.8 min (bands at 37 k-points) to 2.7 min (bands at 80 k-points) on 16 vCPUs (AMD EPYC), summing to 6.5 min.", "Together these used 12 vCPU-hours."]}}